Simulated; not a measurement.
{"formula": "MgMn5O8", "space_group": "I-4m2", "property": "relaxed structure and formation energy", "method": {"name": "r²SCAN+U (U = 1.7 eV on Mn)", "program": "dft", "known_error": "On oxides and halides with a U in our tests, it missed measured formation enthalpies by 0.03 eV per atom and volumes by 1% on average. Its competing phases and elements may have used any of our builds. Put on one zero, their energies agreed within 0.13 meV per atom in nine of ten, but about one magnetic run in fifty ended in another state."}, "notes": ["A learned potential took the relaxation's first steps, and DFT finished it. No distortion of lower symmetry was looked for, except any that an order of spins or orbitals brings, so the crystal may be unstable against one.", "The hull is built from a list of measured and predicted phases of these elements, in the same method. Most of those were relaxed by a learned potential and then loosely by DFT, which in a few left the potential's cell as it was.", "The energies of the metals with a U, and of O₂, F₂ and Cl₂, each have a shift that is fitted to measured formation enthalpies.", "A label such as Mn1 counts that element's sites, in the structure's order.", "The formation energy is relative to hcp Mg, Mn's fitted energy and O₂'s fitted energy.", "The relaxed crystal is itself among the listed phases, one from the Materials Project.", "In our tests on oxides, the gap in r²SCAN with a U missed measured ones by 0.5 eV on average, and was about as often too wide as too narrow.", "r²SCAN+U can choose the wrong magnetic order, or give one to a crystal that really has none."], "caution": "Some of these results are doubtful; see the notes after them.", "values": {"formation_energy_eV_per_atom": -2.196, "energy_above_hull_meV_per_atom": 2, "band_gap_eV": 1.43, "gap_is_direct": false, "least_direct_gap_eV": 1.47, "density_g_per_cm3": 4.55, "volume_Å3_per_atom": 11.13, "magnetic_order": "ferrimagnetic", "kind_of_order_is_decided_in_this_method": false, "net_moment_μB_per_formula_unit": 5.0, "dimensions_of_bonding": 3, "is_polar": false, "nearest_neighbours_Å": {"Mn–O": 1.93, "Mg–O": 1.99}, "neighbours": {"Mg": "4 O at 1.99 Å [MgO₄ tetrahedron, angles 105 to 112°]", "Mn1": "4 O at 2.03 Å [MnO₄ tetrahedron, angles 104 to 112°]", "Mn2": "6 O (4 at 1.93, 1 at 2.28 and 1 at 2.33 Å) [MnO₆ octahedron, uneven bonds, angles 83 to 96°]", "O1": "4 Mn (2 at 1.93, 1 at 2.03 and 1 at 2.28 Å)", "O2": "3 Mn (2 at 1.93 and 1 at 2.33 Å) and 1 Mg at 1.99 Å"}, "shortest_distances_of_other_pairs_Å": {"Mn–Mn": 2.86, "Mg–Mn": 3.42}, "lowest_mixture_of_other_formulas": [{"formula": "Mn3O4", "space_group": "I4_1/amd", "share_of_atoms": 0.5, "formation_energy_eV_per_atom": -2.061}, {"formula": "MgMn2O4", "space_group": "I4_1/amd", "share_of_atoms": 0.5, "formation_energy_eV_per_atom": -2.335, "structure_is_from": "the Materials Project"}], "energy_above_that_mixture_meV_per_atom": 2}, "structure": {"cell": {"a": 5.754, "c": 9.415}, "sites": [["Mg", "2a", 0, 0, 0], ["Mn", "2c", 0, 0.5, 0.25], ["Mn", "8i", 0.2512, 0, 0.3757], ["O", "8i", 0.2221, 0, 0.6172], ["O", "8i", 0.2741, 0, 0.129]], "relaxed_in": "r²SCAN+U (U = 1.7 eV on Mn)", "before_relaxation": {"source": "a calculated one from the Materials Project", "space_group": "I-4m2", "cell": {"a": 5.884, "c": 9.453}, "sites": [["Mg", "2a", 0, 0, 0], ["Mn", "2c", 0, 0.5, 0.25], ["Mn", "8i", 0.2514, 0, 0.3753], ["O", "8i", 0.2217, 0, 0.6177], ["O", "8i", 0.2736, 0, 0.129]]}}, "notes_on_the_results": {"notes": ["Through its 4 O, Mg shares corners with 12 Mn. Through its 4 O, Mn1 shares corners with 12 Mn (Mn–O–Mn 120 to 124°). Through its 6 O, Mn2 shares edges with 6 Mn, and corners with 3 Mg and 3 Mn (Mn–O–Mn 120 to 124°).", "Learned potentials relaxed some other structures of this formula and put them higher, and DFT didn't calculate them. The nearest are in space groups C2/m and P1, and are estimated to lie about 85 and 115 meV per atom higher.", "The magnetic order is undecided, since most of the net moment is that of Mn spins, alone or in chains or layers, on which the other spins' couplings largely cancel, and no order was obtained that differs only in that these alternate.", "In its magnetic order, a distortion strains the crystal by up to 0.4% and shifts atoms by up to 0.01 Å, which is averaged out in the structure that is given.", "Occupations of the d shells' natural orbitals, out of 1 for each spin, with U = 1.7 eV on Mn: Mn1, majority 0.99 × 3, 0.98, 0.97 and minority 0.08 × 2, 0.07, 0.04, 0.03; Mn2, majority 1.00 × 2, 0.99, 0.98, 0.46 and minority 0.26, 0.14, 0.09, 0.07 × 2.", "The electrons with a U may settle in several states, and this is the lowest that a search found in this cell.", "The band gap is indirect, from a point near k = (0.35, 0.35, 0.49) to a point near k = (0.51, 0.49, 0.4). At their nearest, the two edges' k-points lie 0.26 Å⁻¹ apart. Both edges of the gap belong to the majority spin. The least direct gap within one spin lies at a point near k = (0.5, 0.5, 0.39). Here k is in the reciprocal axes of the conventional cell."]}, "run_times": {"relaxation_and_ground_state": ["r²SCAN+U single point, 17 runs (spin-polarised): from 11 s (14 atoms, 32 k-points, light settings) to 33 s (14 atoms, 245 k-points) on 4 vCPUs, summing to 5.4 min.", "r²SCAN+U single point, 4 runs (spin-polarised): from 8 s (28 atoms, 32 k-points, light settings) to 25 s (28 atoms, 128 k-points) on 16 vCPUs, summing to 64 s.", "r²SCAN+U search for the lowest filling of the orbitals, 2 runs (14 atoms, 16 k-points, spin-polarised, light settings): 13 to 38 s each on 4 vCPUs.", "r²SCAN+U relaxation, 3 runs (spin-polarised): from 14 s (14 atoms, 5×5×5 k-mesh, 5 steps) to 22 s (28 atoms, 36 k-points, 6 steps) on 16 vCPUs (AMD EPYC), summing to 51 s.", "r²SCAN+U single point with band energies, 3 runs (14 atoms, 256 k-points, spin-polarised): from 21 s (bands at 23 k-points) to 30 s (bands at 123 k-points) on 16 vCPUs, summing to 72 s.", "Together these used 75 vCPU-minutes."]}}